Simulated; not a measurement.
{"formula": "C16H26Cl2N2O16", "space_group": "P-1", "property": "spin–orbit splittings at the band edges", "method": {"name": "r²SCAN with spin–orbit coupling", "program": "dft", "known_error": "In our tests on 11 semiconductors with no atom heavier than tellurium, r²SCAN's split-off energies were typically 5% under the measured ones (in Carrier and Wei, arXiv:cond-mat/0403409), while its gaps are usually too narrow, and its spin splittings have had only one test against measurement (Sakano et al., arXiv:1205.3005)."}, "notes": ["The bands, and so the gap, were made self-consistent with spin–orbit coupling, with no atom moved.", "The crystal has an inversion, which with time reversal keeps every level twofold, so no band's spins are split.", "Coordinates of k are in the reciprocal axes of the conventional cell.", "The remaining notes are on the crystal's structure and ground state.", "In a crystal of molecules, the gap in r²SCAN+rVV10 was typically 35 to 45% narrower than by G₀W₀ in our tests."], "caution": "The crystal's structure or ground state is in some doubt; see the notes after the results.", "structure": {"cell": {"a": 7.844, "b": 8.118, "c": 10.314, "alpha": 97.02, "beta": 116.37, "gamma": 104.99}, "sites": [["C", "2i", -0.0055, 0.4216, 0.1966], ["C", "2i", 0.0424, 0.5038, 0.5828], ["C", "2i", 0.231, 0.0729, 0.3848], ["C", "2i", 0.2417, 0.9204, 0.4442], ["C", "2i", 0.2516, 0.0657, 0.2542], ["C", "2i", 0.2718, 0.784, 0.377], ["C", "2i", 0.2966, 0.6267, 0.4318], ["C", "2i", 0.2839, 0.9257, 0.1959], ["H", "2i", 0.0694, 0.4783, 0.8427], ["H", "2i", 0.0697, 0.3825, 0.605], ["H", "2i", 0.1263, 0.706, 0.8449], ["H", "2i", 0.1049, 0.4146, 0.1614], ["H", "2i", 0.1435, 0.3627, 0.397], ["H", "2i", 0.184, 0.6156, 0.6532], ["H", "2i", 0.2118, 1.0259, 0.6052], ["H", "2i", 0.2448, 0.1726, 0.2011], ["H", "2i", 0.3066, 0.9121, 0.0997], ["H", "2i", 0.3638, 0.6581, 0.5535], ["H", "2i", 0.3937, 0.5795, 0.3988], ["H", "2i", 0.4141, 0.4022, 0.7273], ["H", "2i", 0.4217, 0.427, 0.1544], ["O", "2i", 0.2085, 0.2676, 0.9627], ["O", "2i", 0.262, 1.0046, 0.8911], ["O", "2i", 0.2236, 0.2021, 0.7387], ["O", "2i", 0.2246, 0.9151, 0.5667], ["O", "2i", 0.2092, 0.1984, 0.4526], ["O", "2i", 0.2944, 0.7883, 0.2539], ["O", "2i", 0.5222, 0.2852, 0.9761], ["O", "2i", 0.4991, 0.5192, 0.7378], ["N", "2i", 0.1006, 0.4709, 0.3644], ["Cl", "2i", 0.3064, 0.189, 0.8944]], "relaxed_in": "r²SCAN+rVV10", "starting_structure": "a measured one from the Crystallography Open Database"}, "values": {"r²SCAN_gap_without_the_coupling_eV": 3.05, "r²SCAN_gap_with_the_coupling_eV": 3.05, "valence_top_at": "Γ", "conduction_bottom_at": "zone-boundary point k = (0.5, 0, 0)", "valence_spin_splitting_meV": 0, "valence_spin_splitting_coefficient_α_eV_Å": 0, "conduction_spin_splitting_meV": 0, "conduction_spin_splitting_coefficient_α_eV_Å": 0}, "ground_state": {"method": "r²SCAN+rVV10", "program": "dft", "energy_above_hull_meV_per_atom": 465, "magnetic_order": "none"}, "notes_on_the_results": {"notes": ["Without the coupling, neither edge is a threefold level that lies clear of the other bands, so no split-off energy is given.", "The remaining notes are on the crystal's structure and ground state.", "The crystal's relaxation moved far from the starting structure."]}, "run_times": {"this_property": ["r²SCAN single point, 2 runs (62 atoms): 9 s (18 k-points) and 25 s (75 k-points) on 16 vCPUs (Intel Xeon).", "r²SCAN single point with band energies, 2 runs (62 atoms, 18 k-points): 19 s (bands at 94 k-points) and 28 s (bands at 37 k-points) on 16 vCPUs.", "r²SCAN+SOC single point with band energies (62 atoms, 18 k-points, with a search for the band edges over many further k-points): 47 s on 16 vCPUs (Intel Xeon).", "Together these used 34 vCPU-minutes."]}}